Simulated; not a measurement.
{"formula": "C12H8O4", "space_group": "P-1", "property": "orbital make-up of the electronic states", "method": {"name": "r²SCAN+rVV10, with Löwdin's projections of the states", "program": "our DFT code", "known_error": "In our tests on 61 crystals, our DFT code and VASP agreed within 0.05 eV on a centre and 1 point on a share nine times in ten, but another choice of orbitals often changes a share by 10 to 60% of itself, and typically moves a centre by 0.1 eV, or by 0.3 for an early metal's d and 0.7 for a metal's p."}, "notes": ["Our DFT code projects the states on free atoms' orbitals, made orthogonal by Löwdin's method, and our own script averages over energy, so counts and shares are approximate.", "A shell's centre is the mean energy of the middle 80% of its filled states, over all its element's atoms, and its marks are the means around their 10% and 90% points. Its count includes its share of the bonds, so a formally empty shell has one too.", "Energies are from the valence-band top, and states are counted down to −12 eV. A shell may have gaps between its marks, so its centre is a mean and needn't be a level. Weight in a distant band can pull a mark far out, and the centre too.", "The shares of the highest filled and the lowest empty state are means over any states that are degenerate with them. Those within 0.3 eV can differ, since a flatter band nearby can outweigh that state.", "The rest of the states lies in shells that aren't named, such as most elements' outer s, or in no orbital, as between the atoms.", "The remaining notes are on the crystal's structure and ground state.", "In a crystal of molecules, the gap in r²SCAN+rVV10 was typically 35 to 45% narrower than by G₀W₀ in our tests."], "caution": "Some of these results are doubtful; see the notes after them.", "structure": {"cell": {"a": 7.053, "b": 8.841, "c": 9.151, "alpha": 112.9, "beta": 106.39, "gamma": 88.09}, "sites": [["C", "2i", 0.0974, 0.1946, 0.185], ["C", "2i", 0.1133, 0.1931, 0.5013], ["C", "2i", 0.1734, 0.345, 0.3408], ["C", "2i", 0.1868, 0.3436, 0.4942], ["C", "2i", 0.2145, 0.4969, 0.1723], ["C", "2i", 0.2286, 0.49, 0.3271], ["C", "2i", 0.2598, 0.4872, 0.6399], ["C", "2i", 0.2665, 0.6411, 0.1647], ["C", "2i", 0.3007, 0.6349, 0.4756], ["C", "2i", 0.3161, 0.6289, 0.6305], ["C", "2i", 0.3347, 0.7847, 0.3109], ["C", "2i", 0.3523, 0.7814, 0.4628], ["H", "2i", 0.0775, 0.0916, 0.6403], ["H", "2i", 0.1665, 0.9869, 0.0504], ["H", "2i", 0.1604, 0.3877, 0.0588], ["H", "2i", 0.2678, 0.4833, 0.7582], ["H", "2i", 0.2523, 0.6464, 0.0459], ["H", "2i", 0.37, 0.7398, 0.742], ["H", "2i", 0.3704, 0.8981, 0.3016], ["H", "2i", 0.4041, 0.891, 0.5761], ["O", "2i", 0.0262, 0.0746, 0.3738], ["O", "2i", 0.0728, 0.8208, 0.9061], ["O", "2i", 0.1439, 0.196, 0.6508], ["O", "2i", 0.2314, 0.0914, 0.1506]], "relaxed_in": "r²SCAN+rVV10", "starting_structure": "a measured one from the Crystallography Open Database"}, "values": {"filled_shells": {"C 2p": {"electrons_per_atom": 2.6, "centre_eV": -5.1, "lower_mark_eV": -9.6, "upper_mark_eV": -1.3}, "H 1s": {"electrons_per_atom": 0.6, "centre_eV": -6.28, "lower_mark_eV": -10.4, "upper_mark_eV": -3.2}, "O 2p": {"electrons_per_atom": 4.6, "centre_eV": -4.71, "lower_mark_eV": -8.9, "upper_mark_eV": -1.9}}, "shares_within_0.3_eV_of_the_valence_band_top_percent": {"C 2p": 97, "O 2p": 3, "the rest": 1}, "shares_within_0.3_eV_of_the_conduction_band_bottom_percent": {"C 2p": 82, "O 2p": 14, "the rest": 4}, "shares_of_the_highest_filled_state_percent": {"C 2p": 96, "O 2p": 3, "the rest": 1}, "shares_of_the_lowest_empty_state_percent": {"C 2p": 81, "O 2p": 14, "H 1s": 1, "the rest": 4}}, "ground_state": {"method": "r²SCAN+rVV10", "program": "our DFT code", "energy_above_hull_meV_per_atom": 192, "magnetic_order": "none"}, "notes_on_the_results": {"notes": ["What a shell has below the lowest energy that is counted, as in the 2s bands of N, O and F, is left out, so its count can be short. That limit may run through a band here, so the marks and centres of H 1s may depend on it.", "The remaining notes are on the crystal's structure and ground state.", "Its volume ends 6% smaller than in the measured structure from which it began. The calculation leaves out thermal and zero-point expansion."]}, "run_times": {"this_property": ["Our DFT code, r²SCAN+rVV10 single point with density of states (48 atoms, 36 k-points, 441-point k-mesh for the density of states): 4.3 min on 16 vCPUs (Intel Xeon)."]}}